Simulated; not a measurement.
{"formula": "Ca2Zn2In", "space_group": "Cmmm", "property": "relaxed structure and formation energy", "method": {"name": "r²SCAN", "program": "dft", "known_error": "On alloys and other crystals with few anions or none in our tests, it missed measured formation enthalpies by 0.05 eV per atom and volumes by 1.5% on average. Its competing phases and elements may have used any of our builds. Put on one zero, their energies agreed within 0.13 meV per atom in nine of ten, but about one magnetic run in fifty ended in another state."}, "notes": ["A learned potential took the relaxation's first steps, and DFT finished it. No distortion of lower symmetry was looked for, except any that an order of spins or orbitals brings, so the crystal may be unstable against one.", "The hull is built from a list of measured and predicted phases of these elements, in the same method. Most of those were relaxed by a learned potential and then loosely by DFT, which in a few left the potential's cell as it was.", "The states at the Fermi level are averaged over about 0.1 eV.", "The formation energy is relative to fcc Ca, hcp Zn and tetragonal In.", "Our list of phases has no other structure of this formula, so none was compared."], "structure": {"cell": {"a": 4.433, "b": 14.193, "c": 3.824}, "sites": [["Ca", "4i", 0, 0.1248, 0], ["Zn", "4j", 0, 0.2962, 0.5], ["In", "2c", 0.5, 0, 0.5]], "relaxed_in": "r²SCAN", "before_relaxation": {"source": "a calculated one from the Alexandria database", "space_group": "Cmmm", "cell": {"a": 4.427, "b": 14.436, "c": 3.855}, "sites": [["Ca", "4i", 0, 0.124, 0], ["Zn", "4j", 0, 0.2966, 0.5], ["In", "2c", 0.5, 0, 0.5]]}}, "values": {"formation_energy_eV_per_atom": -0.397, "energy_above_hull_meV_per_atom": 28, "cohesive_energy_eV_per_atom": 2.3, "band_gap_eV": 0.0, "states_at_fermi_level_per_eV_per_atom": 0.46, "unenhanced_sommerfeld_coefficient_mJ_per_K2_per_mol_of_atoms": 1.09, "density_g_per_cm3": 4.5, "volume_Å3_per_atom": 24.06, "magnetic_order": "none", "dimensions_of_bonding": 3, "is_polar": false, "nearest_neighbours_Å": {"Zn–Zn": 2.58, "Zn–In": 2.89, "Ca–Zn": 3.09}, "neighbours": {"Ca": "6 Zn (2 at 3.09 and 4 at 3.13 Å), 4 In at 3.42 Å and 3 Ca (1 at 3.54 and 2 at 3.82 Å)", "Zn": "2 Zn at 2.58 Å (119° apart), 1 In at 2.89 Å and 6 Ca (2 at 3.09 and 4 at 3.13 Å)", "In": "2 Zn at 2.89 Å (180° apart) and 8 Ca at 3.42 Å"}, "shortest_distances_of_other_pairs_Å": {"In–In": 3.82}, "lowest_mixture_of_other_formulas": [{"formula": "CaZn2", "space_group": "Imma", "share_of_atoms": 0.6, "formation_energy_eV_per_atom": -0.318, "structure_is_from": "the Materials Project"}, {"formula": "CaIn", "space_group": "I4/mmm", "share_of_atoms": 0.4, "formation_energy_eV_per_atom": -0.586, "structure_is_from": "the Materials Project"}], "energy_above_that_mixture_meV_per_atom": 28}, "notes_on_the_results": {"notes": ["No lower state came from starting with parallel or opposed spins."]}, "run_times": {"relaxation_and_ground_state": ["The learned potential PET-MAD, first guess at the structure, which DFT may not use (5 atoms): 13 s on 4 vCPUs (AMD EPYC).", "r²SCAN single point, 11 runs: from 7 s (5 atoms, 280 k-points, light settings) to 17 s (5 atoms, 280 k-points, spin-polarised, light settings) on 4 vCPUs (AMD EPYC), summing to 2.0 min.", "r²SCAN single point, 2 runs (10 atoms, 144 k-points, spin-polarised, light settings): 6 to 8 s each on 16 vCPUs (AMD EPYC).", "r²SCAN relaxation (5 atoms, 320 k-points, 7 steps): 21 s on 4 vCPUs (AMD EPYC).", "r²SCAN relaxation (5 atoms, 792 k-points, 6 steps): 10 s on 16 vCPUs (AMD EPYC).", "r²SCAN single point with band energies (5 atoms, 384 k-points, bands at 310 k-points): 14 s on 4 vCPUs (AMD EPYC).", "Together these used 18 vCPU-minutes."]}}